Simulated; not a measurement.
{"formula": "ScFeB4", "space_group": "Pbam", "property": "pair of antisites", "of": {"defect": "two of B, Fe and Sc on each other's sites", "charge": 0}, "method": {"name": "r²SCAN supercell, relaxed in a fixed cell", "program": "dft", "known_error": "It wasn't checked against measurement; in our tests larger cells changed it by up to 0.52 eV, and may change it by more where the two atoms aren't neighbours or leave their sites."}, "notes": ["An element's sites are numbered in the order in which the structure lists them."], "values": {"energy_to_exchange_two_nearby_atoms_eV": null}, "structure": {"cell": {"a": 5.748, "b": 11.096, "c": 3.22}, "sites": [["Sc", "4g", 0.1286, 0.1499, 0], ["Fe", "4g", 0.1345, 0.4108, 0], ["B", "4h", 0.0226, 0.6932, 0.5], ["B", "4h", 0.1136, 0.5477, 0.5], ["B", "4h", 0.1356, 0.969, 0.5], ["B", "4h", 0.2118, 0.8148, 0.5]], "relaxed_in": "r²SCAN", "starting_structure": "a calculated one from the Materials Project"}, "ground_state": {"method": "r²SCAN", "program": "dft", "energy_above_hull_meV_per_atom": 0, "magnetic_order": "none"}, "notes_on_the_results": {"notes": ["Its energy isn't settled. It changes the moments of atoms over 5.0 Å away by up to 0.9 μB, so either its own holes or electrons have settled far from it, or the whole supercell has turned magnetic. In a supercell of 96 atoms that repeats every 8.6 Å, the calculation gave 4.49 eV for the exchange of B4–Fe (2.12 Å). The cell's net moment changed by 3.99 μB. A lone swap's energy in this crystal may be very different, so nothing here counts as a value. A learned potential (PET-OMat) gave DFT its first guess. B4–Sc (2.56 Å), B2–Sc (2.46 Å), B2–Fe (2.22 Å), B4–Sc (2.60 Å), B1–Sc (2.62 Å), B3–Sc (2.57 Å) and B1–Sc (2.53 Å) don't count, since on relaxing one of the two atoms goes back to its own site."]}, "run_times": {"this_property": ["The learned potential PET-OMat, relaxations of a supercell with an antisite pair, 2 runs (96 atoms): 87 s (14 defect positions) and 2.3 min (9 defect positions) on 16 vCPUs (AMD EPYC).", "r²SCAN relaxation in a fixed cell, 44 runs (96 atoms, 32 k-points): from 77 s (4 steps) to 23 min (spin-polarised, 20 steps) on 16 vCPUs (AMD EPYC), summing to 4.2 h.", "r²SCAN single point, 31 runs: from 16 s (24 atoms, 768 k-points) to 17 min (96 atoms, 192 k-points, spin-polarised) on 16 vCPUs (AMD EPYC), summing to 3.2 h.", "r²SCAN single point (24 atoms, 128 k-points): 16 s on 4 vCPUs (AMD EPYC).", "Together these used 120 vCPU-hours.", "Its runs, timed or not, include those on the perfect crystal."]}}